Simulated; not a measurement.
{"material": "amorphous Si₂₉Ge₁₁Te₆₀", "family": "selector and phase-change alloys", "design": {"base": "Te", "second": "Ge", "second_percent": 11, "third": "Si", "third_percent": 29, "fourth": null, "fourth_percent": 0}, "nominal_atomic_percent": {"Ge": 11.0, "Si": 29.0, "Te": 60.0}, "method": "One cell of this glass, which learned potentials quenched from the melt and DFT then relaxed. One cell's values scatter about the glass's. The melts were cooled under a load, which was chosen to bring six trial glasses near their measured densities. So fast a quench leaves more disorder than a real glass has, and the composition may really crystallise or unmix. VASP then calculated the cells in r²SCAN+rVV10 at one k-point, without spin. A cell counts as relaxed if no force is over 0.15 eV/Å. A learned potential proposes how the ions follow a strain or a field, and directions in which it slides are pinned. That can leave one cell's modulus a fifth too high. The moduli are Voigt's averages, an upper bound. Neighbours are counted within 0.4 Å of the sum of their covalent radii but not across four-membered rings, and their means are over the atoms. The mean bond length averages each kind of bond's median. The formation energy is from the elements' crystals and molecules, whose runs had their own cutoff and k-meshes, with no correction. The electrons' responses are plain r²SCAN's. The spectrum is of independent electrons on a finer mesh, with the empty bands raised by HSE06's shift. Tauc's line is fitted where α is 100,000 to 400,000 per cm. The index is at 1550 nm, from that spectrum alone. The index leaves out the defects' absorption, below the Tauc gap or under 0.25 eV in r²SCAN. A nearly gapless cell's index can be a fifth from the others'.", "check_against_measurements": {"summary": "Against measurements on chalcogenide films and glasses, this method's mean error, and its root-mean-square error in a change, were: density 3% low and 4% (32 cases, and 1 with no value); Young's modulus 14% low and 20% (32 cases); index 7% high and 11% (18 cases); dielectric constant κ 4% high and 24% (8 cases, and 2 with no value); Tauc gap 22% low and 29% (27 cases). Over amorphous materials of all sorts, they were 1% high and 2% for 50 bond lengths, and 1% high and 13% for 53 coordination numbers. Between like materials the Tauc gap did no better than predicting no change. There were too few cases to judge dielectric constant κ. No formation energy or thermal conductivity was compared.", "properties": {"density": {"bar": "met", "least_change_taken_as_resolved": "10%"}, "Young's modulus": {"bar": "missed, with an error in a change of 20%, against a bar of 13% and 44% for predicting no change", "least_change_taken_as_resolved": "22%"}, "refractive index": {"bar": "missed, with an error in a change of 11%, against a bar of 3.5% and 22% for predicting no change", "least_change_taken_as_resolved": "13%"}, "mean bond length": {"bar": "missed, with an error in a change of 2.7% among films, against a bar of 2% and 22% for predicting no change", "least_change_taken_as_resolved": "4%"}, "mean coordination number": {"bar": "missed, with an error in a change of 13% (15% among films), against a bar of 10% and 69% for predicting no change", "least_change_taken_as_resolved": "17%"}}, "failed": {"Tauc gap, between like materials": "an error in a change of 29%, against a bar of 9% and 24% for predicting no change"}}, "atoms_in_the_cell": {"Ge": 11, "Si": 29, "Te": 60}, "density_g_per_cm3": 4.546, "youngs_modulus_gpa": 18.565, "mean_coordination": 2.8, "mean_bond_length_angstrom": 2.548, "formation_energy_ev_per_atom": 0.027, "bulk_modulus_gpa": 15.283, "shear_modulus_gpa": 7.154, "failures": [], "structure_from_the_learned_potential": {"cubic_cell_side_angstrom": 14.94, "positions_angstrom": {"Ge": [[4.783, 7.608, 9.895], [4.692, 13.302, 4.666], [7.642, 14.205, 12.012], [1.063, 1.274, 7.221], [5.972, 5.623, 14.558], [7.94, 3.704, 13.455], [10.523, 7.233, 1.982], [10.77, 3.406, 3.52], [3.818, 3.769, 5.717], [12.386, 3.572, 8.783], [8.705, 1.815, 9.601]], "Si": [[13.66, 0.949, 4.012], [3.467, 3.653, 0.33], [13.265, 7.73, 0.104], [14.285, 12.525, 6.569], [4.205, 14.874, 13.946], [11.385, 10.891, 1.718], [11.834, 0.226, 5.267], [7.785, 5.576, 10.091], [3.727, 6.932, 6.448], [0.728, 4.647, 14.323], [13.976, 12.129, 4.281], [11.862, 7.136, 7.248], [13.538, 8.566, 3.965], [11.641, 11.843, 3.836], [7.635, 13.242, 9.782], [12.323, 8.798, 1.989], [14.581, 3.441, 12.576], [11.205, 5.782, 3.766], [8.383, 8.354, 1.713], [3.987, 12.378, 11.14], [6.059, 13.524, 13.694], [5.725, 9.884, 4.109], [10.716, 11.735, 11.76], [1.587, 9.546, 11.859], [4.899, 12.984, 2.221], [12.598, 9.079, 6.096], [13.774, 11.224, 13.383], [13.021, 9.051, 13.119], [11.564, 2.199, 12.449]], "Te": [[14.224, 10.259, 7.689], [5.407, 5.026, 10.524], [14.443, 1.664, 9.327], [3.651, 8.203, 12.306], [9.919, 6.346, 5.851], [0.735, 7.027, 0.251], [13.828, 5.71, 7.835], [9.435, 11.49, 9.6], [8.29, 2.887, 2.869], [2.154, 5.623, 4.961], [4.189, 9.383, 6.092], [6.929, 1.748, 11.478], [5.736, 5.382, 6.418], [1.582, 13.655, 7.016], [12.605, 12.558, 0.245], [13.727, 6.014, 3.779], [10.567, 9.392, 12.796], [8.089, 14.904, 7.916], [5.326, 1.988, 0.058], [10.3, 13.974, 3.682], [2.512, 7.065, 8.63], [4.23, 5.6, 1.671], [7.033, 7.757, 3.765], [6.97, 11.893, 4.956], [10.505, 10.396, 5.566], [3.033, 14.712, 11.724], [12.604, 2.213, 2.09], [0.064, 14.038, 3.008], [11.534, 5.897, 14.913], [2.04, 11.195, 9.996], [13.714, 1.195, 13.33], [4.14, 2.187, 3.685], [10.819, 2.411, 5.957], [2.902, 13.898, 0.898], [10.792, 7.817, 9.421], [6.094, 0.648, 4.775], [8.831, 4.052, 8.344], [8.887, 10.814, 1.355], [14.46, 8.163, 11.211], [0.53, 10.186, 3.551], [5.162, 11.235, 13.093], [9.811, 13.536, 13.316], [10.986, 0.873, 10.383], [3.334, 2.358, 7.866], [7.957, 7.899, 9.094], [2.947, 4.765, 13.05], [4.567, 10.471, 1.928], [7.035, 13.818, 1.051], [1.224, 2.861, 1.133], [8.179, 5.081, 1.145], [9.253, 5.583, 12.095], [10.003, 2.183, 14.352], [1.258, 10.951, 13.95], [12.319, 13.913, 7.392], [13.134, 12.352, 11.217], [5.419, 12.269, 9.05], [1.451, 3.207, 10.843], [12.452, 4.482, 11.599], [7.12, 8.056, 14.512], [0.096, 2.632, 5.242]]}}, "structure_relaxed_by_dft": {"cubic_cell_side_angstrom": 15.016, "positions_angstrom": {"Ge": [[4.757, 7.72, 9.931], [4.674, 13.356, 4.721], [7.698, 14.404, 12.199], [1.029, 1.308, 7.213], [6.137, 5.516, 14.703], [8.041, 3.756, 13.575], [10.6, 7.246, 1.989], [10.858, 3.393, 3.578], [3.912, 3.783, 5.727], [12.397, 3.58, 8.816], [8.714, 1.916, 9.697]], "Si": [[13.713, 0.907, 4.063], [3.466, 3.655, 0.192], [13.311, 7.803, 0.086], [14.288, 12.565, 6.567], [4.214, 14.894, 14.046], [11.431, 10.92, 1.712], [11.873, 0.184, 5.288], [7.826, 5.631, 10.112], [3.716, 6.997, 6.501], [0.697, 4.694, 14.339], [14.0, 12.145, 4.286], [11.928, 7.145, 7.268], [13.563, 8.582, 3.978], [11.683, 11.867, 3.823], [7.676, 13.43, 9.949], [12.382, 8.838, 1.986], [14.627, 3.475, 12.604], [11.259, 5.793, 3.787], [8.449, 8.343, 1.681], [4.052, 12.443, 11.197], [6.113, 13.604, 13.823], [5.749, 9.894, 4.118], [10.797, 11.839, 11.831], [1.63, 9.616, 11.938], [4.913, 13.036, 2.258], [12.637, 9.095, 6.098], [13.844, 11.287, 13.436], [13.117, 9.109, 13.164], [11.591, 2.221, 12.471]], "Te": [[14.208, 10.305, 7.716], [5.465, 5.136, 10.683], [14.484, 1.704, 9.335], [3.73, 8.323, 12.38], [9.975, 6.369, 5.87], [0.688, 7.045, 0.283], [13.867, 5.691, 7.87], [9.413, 11.612, 9.747], [8.329, 2.878, 3.05], [2.256, 5.655, 4.924], [4.196, 9.432, 6.094], [6.905, 1.921, 11.586], [5.741, 5.477, 6.557], [1.495, 13.735, 7.041], [12.684, 12.588, 0.262], [13.785, 6.025, 3.828], [10.665, 9.477, 12.831], [8.118, 0.033, 8.026], [5.328, 1.985, 14.955], [10.331, 13.999, 3.699], [2.469, 7.122, 8.684], [4.266, 5.533, 1.639], [7.072, 7.779, 3.741], [6.943, 11.912, 5.038], [10.536, 10.383, 5.532], [3.061, 14.742, 11.815], [12.679, 2.185, 2.137], [0.04, 14.063, 3.04], [11.638, 5.91, 14.988], [2.136, 11.209, 10.039], [13.741, 1.244, 13.375], [4.539, 2.354, 3.634], [10.83, 2.36, 6.002], [2.897, 13.976, 0.95], [10.841, 7.894, 9.437], [6.123, 0.578, 4.954], [8.83, 4.101, 8.354], [8.929, 10.804, 1.315], [14.606, 8.19, 11.299], [0.509, 10.186, 3.615], [5.291, 11.3, 13.117], [9.898, 13.607, 13.422], [10.984, 0.886, 10.423], [3.35, 2.323, 7.84], [8.047, 7.93, 9.053], [2.907, 4.882, 13.049], [4.625, 10.509, 1.933], [7.065, 13.863, 1.125], [1.235, 2.802, 0.968], [8.298, 5.006, 1.283], [9.291, 5.634, 12.147], [10.064, 2.213, 14.422], [1.276, 11.097, 13.972], [12.333, 13.956, 7.421], [13.215, 12.426, 11.264], [5.468, 12.488, 9.115], [1.451, 3.235, 10.898], [12.495, 4.491, 11.58], [7.147, 7.99, 14.547], [0.098, 2.648, 5.201]]}}, "run_times": ["melt and quench on a learned NEP in LAMMPS, and an anneal on PET-MAD-S 1.6, 6 runs (100 atoms): 627 to 653 s each on 4 vCPUs (Intel Xeon).", "r²SCAN+rVV10 relaxation in VASP, 6 runs (100 atoms): 670 to 1,187 s each on 16 vCPUs (AMD EPYC, Intel Xeon).", "r²SCAN response to a field in VASP, 3 runs (100 atoms): 1,492 to 1,726 s each on 16 vCPUs (AMD EPYC, Intel Xeon).", "r²SCAN+rVV10 force constants in VASP, 3 runs (100 atoms): 632 to 1,217 s each on 16 vCPUs (AMD EPYC, Intel Xeon).", "r²SCAN+rVV10 elastic constants in VASP, 6 runs (100 atoms): 996 to 1,799 s each on 16 vCPUs (AMD EPYC, Intel Xeon).", "HSE06 levels in VASP, 4 runs (100 atoms): 139 to 222 s each on 16 vCPUs (AMD EPYC, Intel Xeon).", "r²SCAN optical spectrum in VASP, 4 runs (100 atoms): 601 to 748 s each on 16 vCPUs (AMD EPYC, Intel Xeon).", "r²SCAN response to a field in VASP, with no result: 171 s on 16 vCPUs (AMD EPYC)."]}